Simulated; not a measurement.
{"formula": "V3Rh", "space_group": "Immm", "property": "Bader charges", "method": {"name": "r²SCAN, with Bader's analysis of the density", "program": "our DFT code", "known_error": "In our tests on over 100 crystals, our DFT code's and VASP's mean charges of an element differed by 0.01 e in the median, and by about 0.3 e at most, in perchlorates, where our DFT code's match a calculation with all the electrons."}, "notes": ["Sites are numbered by element in the order of the structure's list, and are given only where an element's atoms differ by 0.05 e or more.", "A Bader charge is not an oxidation state: in a salt it's usually smaller, and in an alloy it also counts how the atoms share the space.", "Our own script averages the atoms' charges, and gives any maximum of the density on a bond between two like atoms of a non-metal or metalloid to those atoms.", "Electrons between the atoms, as in an electride, count as an atom's unless the density has a maximum there."], "caution": "The crystal's structure or ground state is in some doubt; see the notes after the results.", "values": {"mean_charges_e": {"V": 0.51, "Rh": -1.53}, "charges_of_unlike_sites_e": {"V1": 0.59, "V2": 0.47}, "mean_basin_volumes_Å3": {"V": 11.4, "Rh": 18.8}}, "structure": {"cell": {"a": 2.953, "b": 4.253, "c": 8.439}, "sites": [["V", "2a", 0, 0, 0], ["V", "4j", 0.5, 0, 0.2452], ["Rh", "2c", 0.5, 0.5, 0]], "relaxed_in": "r²SCAN", "starting_structure": "a calculated one from the Alexandria database"}, "ground_state": {"method": "r²SCAN", "program": "our DFT code", "energy_above_hull_meV_per_atom": 70, "magnetic_order": "antiferromagnetic", "kind_of_order_is_decided_in_this_method": false}, "notes_on_the_results": {"notes": ["The remaining notes are on the crystal's structure and ground state.", "The crystal lies 70 meV per atom above another structure of this formula, a measured one (COD 1538188) in space group Pm-3n.", "The magnetic order is undecided, since the lowest states are too close to rank with confidence. DFT often gives a metal weak moments that the real one lacks, so this one's may not be real."]}, "run_times": {"this_property": ["Our DFT code, r²SCAN single point with Bader charges (8 atoms, 2,048 k-points, spin-polarised): 42 s on 16 vCPUs (AMD EPYC)."]}}